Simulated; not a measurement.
{"formula": "Co2Rh2Pt", "space_group": "C2/m", "property": "magnetocrystalline anisotropy and orbital moments", "method": {"name": "r²SCAN with spin–orbit coupling, in the projected form, by second variation, summed by tetrahedra, without the spins' canting", "program": "dft", "known_error": "On 20 ferromagnetic metals in our tests, given their measured structures and orders, it had the measured easy direction for 16 and the anisotropy constant within a factor of two for 10, but another order can reverse its sign. r²SCAN has no unique form for spins that can tilt. On 60 random magnets with small cells, in the DFT code but with smearing, older PAW data and coarser k-meshes, the spin–orbit part in its multicollinear form, which we trust less, differed from the projected form's by a median of 21%, and had the other sign for 6."}, "notes": ["The anisotropy field is 2K/M, the magnetic hardness is √(K/μ₀M²), and the bound on the energy product is for a coercivity as large as that field.", "With so heavy an element, second variation can be a third off a self-consistent result.", "The anisotropy is for 0 K, and includes the dipolar energy. We haven't tested the orbital moments against measurements.", "The remaining notes are on the crystal's structure and ground state.", "r²SCAN puts the magnetic metals Cr, Fe and Co too low in energy beside many of their compounds, so one that has been made can seem unstable, most of all where that element is among its competing phases.", "The magnetic orders were compared without spin–orbit coupling, which is strong on Rh, and can change which is lowest.", "r²SCAN can give a metal moments that are too large, or that the real one lacks, and can choose the wrong order."], "structure": {"cell": {"a": 8.31, "b": 3.783, "c": 5.836, "beta": 134.02}, "sites": [["Co", "4i", 0.4036, 0, 0.2102], ["Rh", "4i", 0.1997, 0, 0.6107], ["Pt", "2a", 0, 0, 0]], "relaxed_in": "r²SCAN", "starting_structure": "a calculated one from the Alexandria database"}, "values": {"anisotropy_constant_MJ_per_m3": 7.0, "anisotropy_energy_meV_per_magnetic_atom": 1.4, "easy_axis": "[1 0 0.06]", "hard_axis": "[0.47 0 1]", "direction_is_clear_of_the_k_point_error": true, "anisotropy_field_T": 16, "magnetic_hardness_parameter": 2.74, "bound_on_the_energy_product_kJ_per_m3": 234, "spin_magnetisation_T": 1.08, "orbital_moments_μB": {"spins along [1 0 0.06]": {"Co": 0.088, "Rh": 0.064, "Pt": 0.042}, "spins along b": {"Co": 0.088, "Rh": 0.054, "Pt": 0.087}}}, "ground_state": {"method": "r²SCAN", "program": "dft", "energy_above_hull_meV_per_atom": 54, "magnetic_order": "ferromagnetic"}, "notes_on_the_results": {"notes": ["Spin–orbit coupling is added to the collinear state by second variation. In r²SCAN the spin moments within atomic spheres are Co 2.22, Rh 0.83, Pt 0.37 μB. The magnetic atoms are taken to be those of Co.", "The easiest direction is [1 0 0.06]. Spins along b cost 1.44 meV per magnetic atom more, and along [0.47 0 1], the hardest, 1.51. The barrier between the first two is K = 7.00 MJ/m³, to within about 0.36 from the k-points and how they are summed.", "In meV per magnetic atom, the energy along b less that along [1 0 0.06] is made of +1.30 from spin–orbit coupling in second variation with smearing, +0.15 from removing the smearing and −0.01 from the dipolar fields between the atoms (without a sample's shape). Half the change in each element's spin–orbit energy is Co −0.04, Rh −0.46, Pt +1.63. That splits what two elements cause together equally between them, and would add up to the first part if second order were exact.", "Orbital moments are means over a site's atoms, projected on orthogonalised (Löwdin) atomic orbitals, in second variation, and positive where parallel to the atom's spin.", "The dipolar part is summed over the spin density of the run without spin–orbit coupling. It leaves out each atom's field on itself, taking an atom to be all the points that lie nearest to it.", "In its projected form, r²SCAN sees the spin density only along the direction that is being tested, so a tilt of the spins away from that direction has no exchange field. Symmetry lets the spins cant when they lie along some of these directions. The projected form leaves out the energy of that canting, which can exceed the whole anisotropy, and reverse its sign.", "The finest k-mesh has 6,048 points. The directions' energies are summed on it by tetrahedra, which have no smearing but converge more slowly with the k-mesh. The density, the spin and orbital moments and the elements' shares have a Gaussian smearing of 0.1 eV. The PAW data and the cutoff, of 627 eV, are the defaults of the DFT code."]}, "run_times": {"this_property": ["r²SCAN single point (5 atoms, 756 k-points, spin-polarised): 68 s on 4 vCPUs (Intel Xeon).", "NumPy and SciPy, dipolar sum over the spin density: 3 s on 4 vCPUs (Intel Xeon).", "r²SCAN single point with force-theorem magnetic anisotropy, continued from the converged state (5 atoms, 756 k-points, 6,048-point k-mesh for the non-self-consistent bands, spin-polarised): 8.8 min on 4 vCPUs (Intel Xeon).", "Together these used 40 vCPU-minutes."]}}